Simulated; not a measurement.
{"material": "amorphous Tm₀.₉Hf₀.₁O₁.₅₅ on 4H-SiC", "family": "amorphous insulators on GaN and silicon carbide", "design": {"channel": "4H-SiC", "host": "Tm", "guest": "Hf", "share": 0.1, "nitrogen": 0}, "what": "band alignment of amorphous Tm₀.₉Hf₀.₁O₁.₅₅ on 4H-SiC(0001)", "method": "The line-up is the mean of 10 stacks in r²SCAN, and the insulator's edges are the median of 6 vibrating cells in dielectric-dependent PBE0. All were quenched with the learned potential PET-MAD. The channel's edges are HSE06's, with spin–orbit coupling. The code is our DFT code, but for the channel's lattice and spin–orbit shift and the permittivity, which are VASP's. The interfaces are abrupt, with no interlayer. A stack has a gap if r²SCAN gives it over 0.3 eV at its one k-point. The others are averaged in, and the barriers are unsound if they are the majority. The optical permittivity is from r²SCAN in VASP.", "check_against_measurements": {"summary": "Barriers for holes were compared with 18 photoemission values from three groups, mostly of simple oxides on GaN. A change of insulator within one group's values was 0.63 eV off, against 1.03 eV for predicting no change, but among the metal oxides alone it was hardly better than predicting no change. Barriers for electrons failed the same check (1.6 eV off, no better than no change), and oxynitrides, the interface's own dipole and the other properties are unchecked.", "properties": {"barrier for holes": {"bar": "missed, with an error in a change of 0.63 eV, where 0.5 was allowed and predicting no change gives 1.03", "least_change_taken_as_resolved": "0.65 eV"}}, "failed": {"barrier for electrons": "an error in a change of 1.63 eV, against a bar of 0.50 and 1.60 for predicting no change"}}, "known_limit": "Against 12 measured cases on GaN and SiC, ten of this method's conduction edges were within about 0.8 eV, as often high as low. MgO's was about 3 eV too low, and that of an oxide of Al and Ti 1.5 eV too high. So a change in the barrier for electrons between insulators was no better than predicting none. Where our DFT code holds a lanthanide's 4f shell in the core, it uses pslibrary's PAW files with an added f projector. That projector was set by agreement with VASP, so a repeat in VASP isn't wholly independent.", "caveats": ["The learned potential treated Tm as Lu. DFT has Tm with its 4f shell in the core, so the edges leave out any 4f levels.", "By our own rule, a cell is partly crystallised if its cations' strongest Bragg peak is over half a perfect crystal's. Glassy ones have 0.15 to 0.4 of it, and some lie between.", "The hybrid's gaps of these glasses can miss those of real films by about 2 eV either way. Silica's is 9.9 eV against a measured 8.9 (Afanas'ev and Stesmans, 2000), and MgO's barriers on GaN are 2.3 eV for holes and 0.1 for electrons, against a measured 1.2 and 2.8 (Supardan and colleagues, 2019)."], "percent_of_stacks_with_a_gap": 100.0, "channel_gap_ev": 3.137, "values": {"electron_barrier_ev": 0.184, "hole_barrier_ev": 2.547, "insulator_gap_ev": 5.868, "density_g_cm3": 8.989, "optical_permittivity": 3.783}, "standard_errors_of_sampling": {"electron_barrier_ev": 0.112, "hole_barrier_ev": 0.093, "insulator_gap_ev": 0.176, "density_g_cm3": 0.044, "optical_permittivity": 0.02}, "partly_crystallised_but_counted_with_the_rest": {"stacks": "4 of 10", "cells_of_the_glass": "1 of 6"}, "definitions": "The barrier for holes is the channel's valence edge less the insulator's, and that for electrons is the insulator's conduction edge less the channel's. By our own rule, the glass's valence edge passes over one filled level for every 20 anions, which in oxides usually puts it 0.2 to 0.7 eV under the highest, and with nitrogen can put it further. Its conduction edge passes over up to as many empty levels that are spread over fewer than ten atoms.", "run_times": ["r²SCAN and HSE06 on the channel's crystal in our DFT code (8 atoms): 8 s on 16 vCPUs (Intel Xeon).", "melt, quench and vibrations of the glass with PET-MAD, 6 runs (102 atoms): 2,178 to 2,396 s each on 4 vCPUs (AMD EPYC).", "r²SCAN relaxation of the glass in our DFT code, 6 runs (102 atoms): 205 to 801 s each on 16 vCPUs (Intel Xeon).", "levels of the glass in our DFT code, once with HSE06 and twice with dielectric-dependent PBE0, 6 runs (102 atoms): 375 to 832 s each on 16 vCPUs (Intel Xeon).", "melt and quench of the insulator on the channel with PET-MAD, 10 runs (272 atoms): 679 to 2,833 s each on 16 vCPUs (AMD EPYC, Intel Xeon).", "r²SCAN relaxation of the stack in our DFT code, 10 runs (368 atoms): 274 to 863 s each on 16 vCPUs (Intel Xeon)."]}